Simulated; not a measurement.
{"formula": "AgMnCrS4", "space_group": "Imma", "property": "relaxed structure and formation energy", "method": {"name": "r²SCAN", "program": "dft", "known_error": "On magnetic metals in our tests, it missed measured formation enthalpies by 0.08 eV per atom and volumes by 2% on average. Its competing phases and elements may have used any of our builds. Put on one zero, their energies agreed within 0.13 meV per atom in nine of ten, but about one magnetic run in fifty ended in another state."}, "notes": ["A learned potential took the relaxation's first steps, and DFT finished it. No distortion of lower symmetry was looked for, except any that an order of spins or orbitals brings, so the crystal may be unstable against one.", "The hull is built from a list of measured and predicted phases of these elements, in the same method. Most of those were relaxed by a learned potential and then loosely by DFT, which in a few left the potential's cell as it was.", "In our tests the cohesive energies of 22 transition metals missed by 0.4 eV per atom on average, and a compound carries its elements' errors in proportion.", "The states at the Fermi level are averaged over about 0.1 eV.", "A label such as S1 counts that element's sites, in the structure's order.", "Our list of phases has no other structure of this formula, so none was compared.", "Without a U, r²SCAN can turn an insulating sulfide or selenide with moments into a metal, as r²SCAN did GaV₄S₈ in our tests, though most such metals had no gap in HSE06 either.", "r²SCAN can give a metal moments that are too large, or that the real one lacks, and can choose the wrong order."], "values": {"formation_energy_eV_per_atom": -0.776, "energy_above_hull_meV_per_atom": 0, "cohesive_energy_eV_per_atom": 3.83, "band_gap_eV": 0.0, "states_at_fermi_level_per_eV_per_atom": 0.13, "unenhanced_sommerfeld_coefficient_mJ_per_K2_per_mol_of_atoms": 0.31, "density_g_per_cm3": 4.37, "volume_Å3_per_atom": 18.64, "magnetic_order": "ferromagnetic", "kind_of_order_is_decided_in_this_method": true, "net_moment_μB_per_formula_unit": 6.0, "dimensions_of_bonding": 3, "is_polar": false, "nearest_neighbours_Å": {"Mn–S": 2.38, "Cr–S": 2.4, "Ag–S": 2.44}, "neighbours": {"Ag": "4 S (2 at 2.44 and 2 at 2.46 Å) [AgS₄ tetrahedron]", "Mn": "6 S (2 at 2.38 and 4 at 2.40 Å) [MnS₆ octahedron, angles 82 to 98°]", "Cr": "6 S (4 at 2.40 and 2 at 2.41 Å) [CrS₆ octahedron, angles 82 to 98°]", "S1": "2 Mn at 2.40 Å, 1 Cr at 2.41 Å and 1 Ag at 2.46 Å", "S2": "1 Mn at 2.38 Å, 2 Cr at 2.40 Å and 1 Ag at 2.44 Å"}, "shortest_distances_of_other_pairs_Å": {"Mn–Cr": 3.58, "Cr–Cr": 3.59, "Mn–Mn": 3.6}, "lowest_mixture_of_other_formulas": [{"formula": "AgCrS2", "space_group": "R-3m", "share_of_atoms": 0.571, "formation_energy_eV_per_atom": -0.744, "structure_is_by_analogy": true}, {"formula": "MnS2", "space_group": "P-3m1", "share_of_atoms": 0.429, "formation_energy_eV_per_atom": -0.782, "structure_is_by_analogy": true}], "energy_above_that_mixture_meV_per_atom": -16}, "structure": {"cell": {"a": 7.204, "b": 7.177, "c": 10.096}, "sites": [["Ag", "4e", 0, 0.25, 0.6218], ["Mn", "4c", 0.25, 0.25, 0.25], ["Cr", "4a", 0, 0, 0], ["S", "8h", 0, 0.0302, 0.2381], ["S", "8i", 0.2209, 0.25, 0.0156]], "relaxed_in": "r²SCAN", "before_relaxation": {"source": "a guess, made by putting other elements into another crystal's structure, and relaxing or resizing it with learned potentials", "space_group": "Imma", "cell": {"a": 7.156, "b": 7.194, "c": 10.126}, "sites": [["Ag", "4e", 0, 0.25, 0.6252], ["Mn", "4c", 0.25, 0.25, 0.25], ["Cr", "4a", 0, 0, 0], ["S", "8h", 0, 0.0284, 0.2375], ["S", "8i", 0.2225, 0.25, 0.0154]]}}, "notes_on_the_results": {"notes": ["Through its 4 S, Ag shares corners with 6 Mn and 6 Cr. Through its 6 S, Mn shares edges with 2 Mn and 4 Cr, and corners with 6 Ag. Through its 6 S, Cr shares edges with 4 Mn and 2 Cr, and corners with 6 Ag.", "The formation energy is relative to fcc Ag, antiferromagnetic δ-Mn (lower in r²SCAN than its usual form), antiferromagnetic bcc Cr and orthorhombic S₈.", "The AgCrS₂ in the mixture lies 14 meV per atom below a measured form, which is in space group R3m (COD 1534298).", "The relaxed crystal is itself among the listed phases, one built by analogy with a form of CuMnCrS₄.", "It has no gap, as the valence and conduction bands overlap, by at least 0.33 eV."]}, "run_times": {"relaxation_and_ground_state": ["The learned potential PET-OMat, first guess at the structure, which DFT may not use (14 atoms): 10 s on 4 vCPUs (AMD EPYC).", "r²SCAN single point (14 atoms, 48 k-points, spin-polarised): 13 s on 4 vCPUs (AMD EPYC).", "r²SCAN single point, 16 runs (spin-polarised): from 9 s (14 atoms, 192 k-points, light settings) to 1.8 min (28 atoms, 192 k-points) on 16 vCPUs (AMD EPYC), summing to 7.7 min.", "r²SCAN relaxation, 2 runs (spin-polarised): 17 s (14 atoms, 144 k-points, 5 steps) and 27 s (28 atoms, 32 k-points, 4 steps) on 16 vCPUs (AMD EPYC).", "r²SCAN single point with band energies, 2 runs (14 atoms, 384 k-points, spin-polarised): 21 s (bands at 16 k-points) and 32 s (bands at 153 k-points) on 16 vCPUs (AMD EPYC).", "Together these used 2.5 vCPU-hours."]}}